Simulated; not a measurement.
{"formula": "PrP3O9·3H2O", "space_group": "P-6", "property": "infrared spectrum", "method": {"name": "r²SCAN, from the harmonic vibrations at Γ and the Born charges", "program": "our DFT code", "known_error": "In our tests of r²SCAN on 200 measured infrared and Raman lines of 41 crystals, half of the frequencies were within 1.6% and nine in ten within 7%, soft ones worst, but no intensity was compared with a measurement; none of those tests used our PAW files with 4f in the core."}, "notes": ["By symmetry, the optical modes are 12A′ + 9E″, seen in Raman spectra alone; 9A″, seen in infrared spectra alone; and 12E′, seen in both Raman and infrared spectra.", "Only a few kinds of bond are examined in naming a mode's motion, so it may also stretch others.", "The lines are at their harmonic, transverse frequencies. Stability away from Γ wasn't calculated. Intensities are areas, averaged over directions and for a mole of the formula as it's written. A relative one has the largest as 100, and is null where symmetry forbids the line. Brackets give the direction of the field that is absorbed. Only the main shares of the kinetic energy are given.", "Harmonic stretches of bonds to H lie several per cent above the real ones.", "The remaining notes are on the crystal's structure and ground state.", "Pr is calculated as trivalent, with its 4f electrons held in the core, so their moment and levels are left out. Its PAW file is pslibrary's, regenerated with an added f projector that was set by agreement with VASP.", "Pr's filled 4f level can really lie above the anions' bands, and narrow the gap greatly.", "The gap in r²SCAN is usually too narrow, unless a real 4f level lies inside it."], "caution": "Some of these results are doubtful; see the notes after them.", "structure": {"cell": {"a": 6.672, "c": 6.137}, "sites": [["Pr", "1a", 0, 0, 0], ["H", "6l", 0.0402, 0.4929, 0.1242], ["P", "3k", 0.386, 0.279, 0.5], ["O", "3j", 0.0325, 0.3999, 0], ["O", "3k", 0.476, 0.0974, 0.5], ["O", "6l", 0.2668, 0.2617, 0.2905]], "relaxed_in": "r²SCAN", "starting_structure": "a calculated one from the Materials Project"}, "values": {"infrared_active_lines": 21, "strongest_line_cm-1": 1025, "its_intensity_km_per_mol": 3388, "total_intensity_km_per_mol": 15213, "highest_polar_longitudinal_frequency_cm-1": 3748, "lines": [{"frequency_cm-1": 65, "symmetry": "E″", "relative_intensity": null, "raman_active": true, "kinetic_energy": "O 86%"}, {"frequency_cm-1": 84, "symmetry": "A″ (∥ c)", "relative_intensity": 0, "raman_active": false, "kinetic_energy": "O 92%", "motion": "bends P₃O₉ groups"}, {"frequency_cm-1": 111, "symmetry": "E′ (⊥ c)", "relative_intensity": 1, "raman_active": true, "kinetic_energy": "O 93%", "motion": "shifts H₂O groups"}, {"frequency_cm-1": 117, "symmetry": "A′", "relative_intensity": null, "raman_active": true, "kinetic_energy": "O 89%", "motion": "shifts H₂O groups"}, {"frequency_cm-1": 133, "symmetry": "E′ (⊥ c)", "relative_intensity": 8, "raman_active": true, "kinetic_energy": "Pr 52%, O 33%"}, {"frequency_cm-1": 145, "symmetry": "E″", "relative_intensity": null, "raman_active": true, "kinetic_energy": "O 92%"}, {"frequency_cm-1": 165, "symmetry": "A′", "relative_intensity": null, "raman_active": true, "kinetic_energy": "O 71%, P 28%", "motion": "turns P₃O₉ groups"}, {"frequency_cm-1": 166, "symmetry": "A″ (∥ c)", "relative_intensity": 7, "raman_active": false, "kinetic_energy": "Pr 64%, O 26%"}, {"frequency_cm-1": 218, "symmetry": "E″", "relative_intensity": null, "raman_active": true, "kinetic_energy": "O 86%", "motion": "shifts H₂O groups"}, {"frequency_cm-1": 245, "symmetry": "A″ (∥ c)", "relative_intensity": 1, "raman_active": false, "kinetic_energy": "O 86%", "motion": "shifts H₂O groups"}, {"frequency_cm-1": 273, "symmetry": "E′ (⊥ c)", "relative_intensity": 2, "raman_active": true, "kinetic_energy": "O 76%", "motion": "shifts H₂O groups"}, {"frequency_cm-1": 279, "symmetry": "A′", "relative_intensity": null, "raman_active": true, "kinetic_energy": "O 87%", "motion": "shifts H₂O groups"}, {"frequency_cm-1": 301, "symmetry": "E′ (⊥ c)", "relative_intensity": 3, "raman_active": true, "kinetic_energy": "O 76%, P 22%", "motion": "bends P₃O₉ groups"}, {"frequency_cm-1": 305, "symmetry": "A″ (∥ c)", "relative_intensity": 2, "raman_active": false, "kinetic_energy": "O 94%", "motion": "bends P₃O₉ groups"}, {"frequency_cm-1": 310, "symmetry": "E″", "relative_intensity": null, "raman_active": true, "kinetic_energy": "H 69%, O 24%", "motion": "turns H₂O groups"}, {"frequency_cm-1": 350, "symmetry": "A′", "relative_intensity": null, "raman_active": true, "kinetic_energy": "O 86%", "motion": "bends P₃O₉ groups"}, {"frequency_cm-1": 357, "symmetry": "E′ (⊥ c)", "relative_intensity": 8, "raman_active": true, "kinetic_energy": "O 96%", "motion": "bends P₃O₉ groups"}, {"frequency_cm-1": 366, "symmetry": "E″", "relative_intensity": null, "raman_active": true, "kinetic_energy": "O 66%, H 25%", "motion": "bends P₃O₉ groups"}, {"frequency_cm-1": 400, "symmetry": "A″ (∥ c)", "relative_intensity": 6, "raman_active": false, "kinetic_energy": "H 89%", "motion": "turns H₂O groups"}, {"frequency_cm-1": 442, "symmetry": "E′ (⊥ c)", "relative_intensity": 32, "raman_active": true, "kinetic_energy": "H 89%", "motion": "turns H₂O groups"}, {"frequency_cm-1": 445, "symmetry": "E″", "relative_intensity": null, "raman_active": true, "kinetic_energy": "H 57%, O 33%", "motion": "turns H₂O groups"}, {"frequency_cm-1": 474, "symmetry": "A″ (∥ c)", "relative_intensity": 8, "raman_active": false, "kinetic_energy": "H 52%, O 39%"}, {"frequency_cm-1": 475, "symmetry": "A′", "relative_intensity": null, "raman_active": true, "kinetic_energy": "O 50%, P 50%", "motion": "bends P₃O₉ groups"}, {"frequency_cm-1": 489, "symmetry": "E′ (⊥ c)", "relative_intensity": 27, "raman_active": true, "kinetic_energy": "O 63%, P 32%", "motion": "bends P₃O₉ groups"}, {"frequency_cm-1": 502, "symmetry": "E″", "relative_intensity": null, "raman_active": true, "kinetic_energy": "O 49%, H 36%, P 15%", "motion": "bends P₃O₉ groups"}, {"frequency_cm-1": 577, "symmetry": "A″ (∥ c)", "relative_intensity": 0, "raman_active": false, "kinetic_energy": "O 46%, H 42%", "motion": "bends P₃O₉ groups"}, {"frequency_cm-1": 599, "symmetry": "A′", "relative_intensity": null, "raman_active": true, "kinetic_energy": "O 93%", "motion": "bends P₃O₉ groups"}, {"frequency_cm-1": 624, "symmetry": "A′", "relative_intensity": null, "raman_active": true, "kinetic_energy": "H 43%, P 32%, O 25%"}, {"frequency_cm-1": 662, "symmetry": "A′", "relative_intensity": null, "raman_active": true, "kinetic_energy": "H 44%, P 28%, O 28%"}, {"frequency_cm-1": 753, "symmetry": "E′ (⊥ c)", "relative_intensity": 23, "raman_active": true, "kinetic_energy": "P 63%, O 37%", "motion": "stretches P–O"}, {"frequency_cm-1": 922, "symmetry": "A′", "relative_intensity": null, "raman_active": true, "kinetic_energy": "O 89%", "motion": "stretches P–O antisymmetrically"}, {"frequency_cm-1": 1025, "symmetry": "E′ (⊥ c)", "relative_intensity": 100, "raman_active": true, "kinetic_energy": "O 79%, P 21%", "motion": "stretches P–O"}, {"frequency_cm-1": 1104, "symmetry": "E′ (⊥ c)", "relative_intensity": 12, "raman_active": true, "kinetic_energy": "O 84%, P 16%", "motion": "stretches P–O symmetrically"}, {"frequency_cm-1": 1175, "symmetry": "A′", "relative_intensity": null, "raman_active": true, "kinetic_energy": "O 70%, P 29%", "motion": "stretches P–O symmetrically"}, {"frequency_cm-1": 1247, "symmetry": "E″", "relative_intensity": null, "raman_active": true, "kinetic_energy": "O 55%, P 44%", "motion": "stretches P–O antisymmetrically"}, {"frequency_cm-1": 1264, "symmetry": "A″ (∥ c)", "relative_intensity": 85, "raman_active": false, "kinetic_energy": "O 54%, P 46%", "motion": "stretches P–O antisymmetrically"}, {"frequency_cm-1": 1649, "symmetry": "A′", "relative_intensity": null, "raman_active": true, "kinetic_energy": "H 91%", "motion": "bends H₂O groups"}, {"frequency_cm-1": 1655, "symmetry": "E′ (⊥ c)", "relative_intensity": 22, "raman_active": true, "kinetic_energy": "H 92%", "motion": "bends H₂O groups"}, {"frequency_cm-1": 3679, "symmetry": "E′ (⊥ c)", "relative_intensity": 45, "raman_active": true, "kinetic_energy": "H 96%", "motion": "stretches O–H symmetrically"}, {"frequency_cm-1": 3683, "symmetry": "A′", "relative_intensity": null, "raman_active": true, "kinetic_energy": "H 96%", "motion": "stretches O–H symmetrically"}, {"frequency_cm-1": 3724, "symmetry": "E″", "relative_intensity": null, "raman_active": true, "kinetic_energy": "H 93%", "motion": "stretches O–H antisymmetrically"}, {"frequency_cm-1": 3725, "symmetry": "A″ (∥ c)", "relative_intensity": 59, "raman_active": false, "kinetic_energy": "H 93%", "motion": "stretches O–H antisymmetrically"}]}, "ground_state": {"method": "r²SCAN", "program": "our DFT code", "energy_above_hull_meV_per_atom": 30, "magnetic_order_without_4f_moments": "none"}, "notes_on_the_results": {"notes": ["The second strongest line, at 1264 cm⁻¹, is 85% as strong as the strongest, so a small error could make them change places.", "The Born charges, as means over directions and each element's atoms, are 4.16 for Pr, 0.50 for H, 3.57 for P and −1.49 for O. A line's dipole needn't follow from the mean Born charges, since their principal values run from −3.17 to −0.78 for O."]}, "run_times": {"this_property": ["Our DFT code, r²SCAN DFPT Γ-point phonons, permittivity and Born charges with their ground state (22 atoms, 4×4×4 k-mesh): 5.2 min on 16 vCPUs (AMD EPYC)."]}}